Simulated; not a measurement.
{"formula": "Mn3Ni12Sn", "space_group": "P4/mmm", "property": "relaxed structure and formation energy", "method": {"name": "r²SCAN", "program": "dft", "known_error": "On magnetic metals in our tests, it missed measured formation enthalpies by 0.08 eV per atom and volumes by 2% on average. Its competing phases and elements may have used any of our builds. Put on one zero, their energies agreed within 0.13 meV per atom in nine of ten, but about one magnetic run in fifty ended in another state."}, "notes": ["A learned potential took the relaxation's first steps, and DFT finished it. No distortion of lower symmetry was looked for, except any that an order of spins or orbitals brings, so the crystal may be unstable against one.", "The values with spin–orbit coupling rest on a further run, with no atom moved and the spins started along c. All the others leave it out.", "The hull is built from a list of measured and predicted phases of these elements, in the same method. Most of those were relaxed by a learned potential and then loosely by DFT, which in a few left the potential's cell as it was.", "In our tests the cohesive energies of 22 transition metals missed by 0.4 eV per atom on average, and a compound carries its elements' errors in proportion.", "The states at the Fermi level are averaged over about 0.1 eV.", "A label such as Mn1 counts that element's sites, in the structure's order.", "Our list of phases has no other structure of this formula, so none was compared.", "r²SCAN puts grey tin, the reference for Sn, about 0.1 eV per atom too far below white tin, the metal (against the real difference in Mehl et al., arXiv:2010.07168). So a metal's formation energy can be about 0.1 eV too high for each Sn atom, as our fit to measured intermetallics also finds, with a wide scatter. That changes its energy above the hull only where elemental Sn is a competing phase.", "r²SCAN can give a metal moments that are too large, or that the real one lacks, and can choose the wrong order."], "caution": "Some of these results are doubtful; see the notes after them.", "values": {"formation_energy_eV_per_atom": -0.174, "energy_above_hull_meV_per_atom": 12, "cohesive_energy_eV_per_atom": 4.47, "band_gap_eV": 0.0, "states_at_fermi_level_per_eV_per_atom": 0.54, "unenhanced_sommerfeld_coefficient_mJ_per_K2_per_mol_of_atoms": 1.28, "density_g_per_cm3": 8.88, "volume_Å3_per_atom": 11.55, "magnetic_order": "ferromagnetic", "kind_of_order_is_decided_in_this_method": false, "net_moment_μB_per_formula_unit": 17.38, "formation_energy_with_spin_orbit_eV_per_atom": -0.173, "band_gap_with_spin_orbit_eV": 0.0, "states_at_fermi_level_with_spin_orbit_per_eV_per_atom": 0.54, "dimensions_of_bonding": 3, "is_polar": false, "nearest_neighbours_Å": {"Ni–Ni": 2.49, "Mn–Ni": 2.5, "Ni–Sn": 2.55}, "neighbours": {"Mn1 and Mn2": "12 Ni at 2.50 to 2.55 Å [cuboctahedron]", "Ni1 and Ni3": "8 Ni at 2.49 to 2.52 Å and 4 Mn at 2.55 Å [cuboctahedron]", "Ni2": "4 Sn at 2.55 Å and 8 Ni at 2.62 Å [cuboctahedron]", "Ni4": "4 Mn (2 at 2.50 and 2 at 2.51 Å) and 8 Ni (2 at 2.51, 2 at 2.52 and 4 at 2.55 Å) [cuboctahedron]", "Ni5": "8 Ni (2 at 2.49, 4 at 2.55 and 2 at 2.62 Å), 2 Mn at 2.51 Å and 2 Sn at 2.62 Å [cuboctahedron]", "Sn": "12 Ni (4 at 2.55 and 8 at 2.62 Å) [cuboctahedron]"}, "shortest_distances_of_other_pairs_Å": {"Mn–Mn": 3.48, "Sn–Sn": 3.6, "Mn–Sn": 3.65}, "lowest_mixture_of_other_formulas": [{"formula": "MnNi3", "space_group": "Pm-3m", "share_of_atoms": 0.75, "formation_energy_eV_per_atom": -0.203, "structure_is_from": "the Materials Project"}, {"formula": "Ni3Sn2", "space_group": "Pnma", "share_of_atoms": 0.156, "formation_energy_eV_per_atom": -0.215, "structure_is_from": "the Materials Project"}, {"formula": "Ni", "share_of_atoms": 0.094}], "energy_above_that_mixture_meV_per_atom": 12}, "structure": {"cell": {"a": 3.6, "c": 14.261}, "sites": [["Mn", "1a", 0, 0, 0], ["Mn", "2g", 0, 0, 0.2441], ["Ni", "1c", 0.5, 0.5, 0], ["Ni", "1d", 0.5, 0.5, 0.5], ["Ni", "2h", 0.5, 0.5, 0.2457], ["Ni", "4i", 0, 0.5, 0.1223], ["Ni", "4i", 0, 0.5, 0.3666], ["Sn", "1b", 0, 0, 0.5]], "relaxed_in": "r²SCAN", "before_relaxation": {"source": "a calculated one from the Alexandria database", "space_group": "P4/mmm", "cell": {"a": 3.617, "c": 14.395}, "sites": [["Mn", "1a", 0, 0, 0], ["Mn", "2g", 0, 0, 0.2441], ["Ni", "1c", 0.5, 0.5, 0], ["Ni", "1d", 0.5, 0.5, 0.5], ["Ni", "2h", 0.5, 0.5, 0.2449], ["Ni", "4i", 0, 0.5, 0.1221], ["Ni", "4i", 0, 0.5, 0.3655], ["Sn", "1b", 0, 0, 0.5]]}}, "notes_on_the_results": {"notes": ["The formation energy is relative to antiferromagnetic δ-Mn (lower in r²SCAN than its usual form), ferromagnetic fcc Ni and grey Sn.", "The relaxed crystal is itself among the listed phases, one from Alexandria.", "The magnetic order is undecided, since the lowest states are too close to rank with confidence."]}, "run_times": {"relaxation_and_ground_state": ["The learned potential PET-OMat, first guess at the structure, which DFT may not use (16 atoms): 9 s on 4 vCPUs (Intel Xeon).", "r²SCAN single point, 4 runs (16 atoms, spin-polarised): from 22 s (50 k-points) to 50 s (256 k-points, light settings) on 4 vCPUs (Intel Xeon), summing to 2.7 min.", "r²SCAN single point, 15 runs (spin-polarised): from 13 s (32 atoms, 128 k-points, light settings) to 2.6 min (64 atoms, 64 k-points, light settings) on 16 vCPUs, summing to 13 min.", "r²SCAN relaxation, 2 runs (spin-polarised): 19 s (16 atoms, 256 k-points, 4 steps) and 95 s (32 atoms, 676 k-points, 5 steps) on 16 vCPUs.", "r²SCAN single point with band energies (16 atoms, 1,352 k-points, bands at 141 k-points, spin-polarised): 97 s on 16 vCPUs (Intel Xeon).", "r²SCAN single point with density of states (16 atoms, 98 k-points, 784-point k-mesh for the density of states, spin-polarised): 18 s on 16 vCPUs (AMD EPYC).", "r²SCAN+SOC single point with density of states (16 atoms, 98 k-points, 784-point k-mesh for the density of states): 86 s on 16 vCPUs (Intel Xeon).", "Together these used 5.0 vCPU-hours."]}}